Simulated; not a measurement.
{"formula": "Na4HgI4", "space_group": "I4/m", "property": "refractive index and optical absorption", "method": {"name": "r²SCAN with spin–orbit coupling, by independent particles, with the shift that would give HSE06's gap without the coupling, and without excitons, local fields or phonons", "program": "dft", "known_error": "In our tests it missed 15 measured gaps of compounds of Tl, Pb or Bi by 0.4 eV on average, mostly too low, and eight refractive indices were 4% too high."}, "notes": ["Each transition is smeared by 0.1 eV, which limits how well an onset is placed.", "The onsets rest on HSE06's gap, which is too narrow in such halides, and leave out excitons, which lower a real edge and so take back part of that error. In our tests on five, that gap lay from 1.5 eV under the measured edge of absorption to 0.3 above it.", "The remaining notes are on the crystal's structure and ground state.", "The gap in r²SCAN+rVV10 is typically 20 to 30% too narrow, by our tests.", "With spin–orbit coupling a gap in r²SCAN+rVV10 is usually too narrow, so it needn't be nearer the real one than the gap without."], "caution": "The crystal's structure or ground state is in some doubt; see the notes after the results.", "structure": {"cell": {"a": 10.168, "c": 6.258}, "sites": [["Na", "8h", 0.1064, 0.3238, 0], ["Hg", "2a", 0, 0, 0], ["I", "8h", 0.198, 0.6137, 0]], "relaxed_in": "r²SCAN+rVV10", "starting_structure": "a calculated one from the Alexandria database"}, "values": {"refractive_index_at_long_wavelengths": 1.86, "electronic_permittivity": 3.47, "refractive_index_at_589_nm": 1.93, "refractive_index_at_589_nm_by_polarisation": {"across c": 1.94, "along c": 1.91}, "birefringence_at_long_wavelengths": 0.014, "birefringence_at_589_nm": 0.021, "abbe_number": 18, "onset_of_direct_absorption_at_1_per_μm_eV": 4.18, "onset_above_band_gap_eV": 0.01, "onset_of_direct_absorption_at_10_per_μm_eV": 4.28, "direct_absorption_at_589_nm_per_μm": 0, "efficiency_of_an_ideal_solar_cell_0.5_μm_thick_by_direct_absorption_percent": 0.0}, "ground_state": {"method": "r²SCAN+rVV10", "program": "dft", "energy_above_hull_meV_per_atom": 104, "magnetic_order": "none"}, "notes_on_the_results": {"notes": ["Every transition is moved up by 0.44 eV, which without the coupling would make the least direct gap 4.58 eV, as in HSE06. The coupling narrows r²SCAN's least direct gap by 0.39 eV, to 3.75 eV, which the shift makes 4.18 eV. It narrows r²SCAN's band gap by 0.41 eV, and the same change turns the 4.58 eV in HSE06 into 4.17 eV.", "Up to 11 eV, the mean ε₂, smoothed by 0.1 eV, has peaks of 3.5 at 5.4 eV, 5.1 at 7.8 eV and 4.9 at 9.0 eV.", "Without the coupling, by the same functional and shift, absorption would reach 1 per μm at 4.58 eV, which is at its band gap of 4.58 eV; the index at 589 nm would be 1.91; the Abbe number would be 19.7; a film's efficiency would be 0.0%.", "The remaining notes are on the crystal's structure and ground state.", "The crystal's relaxation moved far from the starting structure."]}, "run_times": {"this_property": ["r²SCAN single point, 2 runs (9 atoms): 7 s (32 k-points) and 12 s (160 k-points) on 4 vCPUs (Intel Xeon).", "r²SCAN single point with band energies, 2 runs (9 atoms, 32 k-points): 10 s (bands at 24 k-points) and 13 s (bands at 37 k-points) on 4 vCPUs (Intel Xeon).", "HSE06 single point with band energies (9 atoms, 3×3×3 k-mesh, bands at 5 k-points): 13 s on 16 vCPUs (Intel Xeon).", "r²SCAN+SOC single point with band energies (9 atoms, 32 k-points, with a search for the band edges over many further k-points): 7 s on 16 vCPUs (Intel Xeon).", "r²SCAN+SOC single point with independent-particle optics (9 atoms, 81 k-points, 2,187-point k-mesh for the optics, 236 bands): 6.3 min on 16 vCPUs (Intel Xeon).", "r²SCAN single point with independent-particle optics (9 atoms, 81 k-points, 2,187-point k-mesh for the optics, 118 bands): 59 s on 16 vCPUs (Intel Xeon).", "r²SCAN single point with independent-particle optics (9 atoms, 48 k-points, 12-point k-mesh for the optics, 118 bands, k·p interpolation between the k-points): 48 s on 4 vCPUs (Intel Xeon).", "Together these used 2.1 vCPU-hours."]}}